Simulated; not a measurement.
{"material": "perovskite SrZrO₃ with 6 Sn for Zr in 8 formula units, with its cations in a quasi-random order, stress-free", "wanted": "its permittivity, soft modes and gap, as a capacitor's dielectric", "series": ["perovskite SrMO₃ with 6 Sn for M in 8 formula units, with its cations in a quasi-random order, stress-free: M changes", "perovskite SrZrO₃ with 6 M for Zr in 8 formula units, with its cations in a quasi-random order, stress-free: M changes", "perovskite SrZrO₃ with n times 1 Sn for Zr, with its cations in a quasi-random order, stress-free: the share changes", "perovskite AZrO₃ with 6 Sn for Zr in 8 formula units, with its cations in a quasi-random order, stress-free: A changes"], "method": "Plane-wave PAW DFT in VASP 6.6.1 (a patched build, r10), at 0 K and without spin, in a neutral periodic cell, Sr₈Zr₂Sn₆O₂₄. It has a cutoff of 600 eV, mostly the GW potentials, a correction for Pulay stress, and 8 k-points, moved a quarter of a step off Γ. Its cations' order is the one in that cell whose pair correlations are nearest to a random alloy's. The learned potential PET-MAD searched for distortions from 34 shaken starts, and PBEsol relaxed its lowest minimum. As the cell repeats, its remaining Zr atoms form endless rows of sites under 4 Å apart. Each functional relaxed the atoms and the lattice itself, and went on downhill wherever a vibration at Γ was unstable, alone or with a strain, whose stiffness was taken from the learned potential. So only distortions with this cell's period were tried. Force constants are by central differences: along all 117 directions in PBEsol, and along the soft and polar ones (17 in r²SCAN+rVV10 and 17 in the LDA) in the others, with PBEsol's between the rest. Optical permittivities and Born charges are by perturbation theory, which VASP doesn't have for meta-GGAs. So each permittivity that is labelled r²SCAN+rVV10 has that functional's structure and forces, but PBEsol's optical part and Born charges on that structure. For fields of 1 MV/cm, the atoms are relaxed at fixed strain under the field's forces on their zero-field Born charges, with the symmetry that the field leaves. Gaps are on a finer mesh through Γ. A hybrid's is for the r²SCAN+rVV10 structure, as PBEsol's gap there plus the hybrid's change from it on a coarse mesh. The dielectric-dependent hybrid is PBE0 with its share of exact exchange set to 1 over PBEsol's mean optical permittivity there.", "definitions": "Permittivities are relative and at fixed strain, for one domain with classical ions at 0 K, and have no part from moving walls, hopping defects or carriers. a, b and c are the conventional axes of the ideal perovskite structure, as this cell deforms them. Where it shears them, values along a, b and c are along the three perpendicular directions that lie nearest to them. A mean is a third of the trace. A numerical range is for every force constant being 0.1 eV/Å² stiffer or softer, and a permittivity is given as over a value where a direction that carries a dipole is too flat to resolve. The permittivity between two fields is the change in electric displacement over the change in field, each applied to the relaxed cell. An axis's soft mode is the lowest transverse vibration that gives at least a tenth of the ions' permittivity along it, or else the one that gives most. Where several give about a tenth, a slight change in the forces can change which that is. A negative frequency is an imaginary one. A polar distortion is one that allows a polarisation which the ions on their ideal sites wouldn't, and may be only a dopant's off-centring. Shifts are from the nearest ideal sites, less the anions' mean shift. Their polarisation has no part from the electrons, and includes that of the atoms that move around a dopant or vacancy, which isn't ferroelectricity. Space groups hold within 0.012 Å, and coordinations are Hoppe's effective ones. A cell's framework is the bonds of the cations on Zr's sites, up to 1.3 times each one's mean length. The cell counts as its phase while it keeps most of the ideal framework's bonds, gains few others, and keeps roughly its shape, so it may be tilted, distorted, or rebuilt around a dopant.", "known_errors": ["Against measurements, where the first method is judged by marks that were set beforehand. In these checks alone, a cell with any polar distortion counts as having a 1/ε of 0, since none of the measured crystals is ferroelectric.", "1/ε of zirconates, hafnates, scandates and like perovskites at room temperature, in r²SCAN+rVV10, PBEsol and the LDA: 22 values are off by a mean 10%, 13% and 11%, or with signs −2.5%, −8% and −2.3% (mark 20%). That passes.", "1/ε between undoped oxides or their axes, in r²SCAN+rVV10, PBEsol and the LDA: 20 changes are off by 23%, 24% and 26% of their mean size (mark 50%); the sign is right in 20, 20 and 20 of 20 (mark 80%). That passes. Scored again afterwards, with each polar cell's own permittivity: 20 changes are off by 24%, 26% and 26% of their mean size; the sign is right in 20, 19 and 20 of 20.", "1/ε with doping or alloying, in rutile, perovskites and MgO, where Al in rutile has only a sign, in r²SCAN+rVV10, PBEsol and the LDA: 7 changes are off by 132%, 122% and 136% of their mean size (mark 50%); the sign is right in 8, 5 and 7 of 10 (mark 80%). That misses. Scored again afterwards, with each polar cell's own permittivity: 7 changes are off by 62%, 72% and 63% of their mean size; the sign is right in 8, 6 and 7 of 10.", "The permittivity in a field has no check against measurements for such oxides.", "Undoped oxides' soft modes at room temperature, in r²SCAN+rVV10, PBEsol and the LDA: 11 values are off by a mean 17%, 27% and 15%, or with signs −14%, −27% and −9% (mark 15%). That misses.", "Undoped oxides' lattice constants at room temperature, in r²SCAN+rVV10, PBEsol and the LDA: 12 values are off by a mean 0.2%, 0.3% and 1.2%, or with signs −0.2%, −0.3% and −1.2% (mark 0.5%). That passes.", "Undoped oxides' optical permittivity, which for the first method is PBEsol's on its structure, in r²SCAN+rVV10, PBEsol and the LDA: 7 values are off by a mean 15%, 16% and 15%, or with signs 15%, 16% and 15% (mark 10%). That misses.", "Undoped oxides' gaps, mostly optical ones, in HSE06, the dielectric-dependent hybrid, r²SCAN+rVV10, PBEsol and the LDA: 18 values are off by a mean 8%, 6%, 29%, 42% and 40%, or with signs −2.6%, 3.0%, −29%, −42% and −40% (mark 10%); 11 changes are off by 38%, 20%, 38%, 48% and 43% of their mean size (mark 50%); the sign is right in 10, 11, 10, 9 and 10 of 11 (mark 80%). That passes.", "A ferroelectric cell's permittivity is that of one frozen domain. So a dopant or strain that makes it more polar can lower it here, and yet raise it at room temperature, by bringing the Curie point nearer. No such permittivity has a check against measurements.", "A finer k-mesh moved a soft mode's force constant by up to 0.1 eV/Å² in rutile, anatase and SrTiO₃, which is about 3% of a permittivity of 100, and 30% of one of 1,000. Equivalent axes can differ by as much. Four cases were repeated whole on finer meshes, which moved their gaps by under 1%.", "In the first 63 repeats in Quantum ESPRESSO, with other potentials, PBEsol's 1/ε differed by a median 3%. Soft crystals differed more: KTaO₃'s permittivity was about 330 here and 2,500 there, and BaO's 109 and 75.", "A doped cell is one arrangement, and not an average over them. So the arrangement, and the cell's shape, can decide the sign of a change, and of a trend with the share.", "The learned potential slightly favours polar forms. Of the first 135 cells that were searched again from another seed, two ended lower, by 1 and 4 meV per formula unit. "], "static_permittivity_along_a_b_c": {"r²SCAN+rVV10": [18.4, 18.0, 19.7], "PBEsol": [19.3, 19.0, 21.5]}, "mean_static_permittivity": {"r²SCAN+rVV10": 18.7, "PBEsol": 19.9}, "principal_static_permittivities": {"r²SCAN+rVV10": [16.7, 19.7, 19.7], "PBEsol": [17.9, 20.4, 21.5]}, "optical_permittivity_along_a_b_c": {"PBEsol on the r²SCAN+rVV10 structure": [4.44, 4.44, 4.4], "PBEsol": [4.47, 4.47, 4.43]}, "along c (the most polarisable axis in PBEsol)": {"static_permittivity's_numerical_range": {"r²SCAN+rVV10": [19.4, 20.1], "PBEsol": [21.0, 22.0]}, "permittivity_between_fields_of_±1_MV_per_cm": {"r²SCAN+rVV10": 19.6, "PBEsol": 21.4}, "polarisation_gained_in_each_field_uC_per_cm2": {"r²SCAN+rVV10": [1.65, 1.65], "PBEsol": [1.81, 1.81]}, "energy_stored_in_each_field_J_per_cm3": {"r²SCAN+rVV10": [0.82, 0.82], "PBEsol": [0.9, 0.9]}}, "its_share_of_the_ions'_permittivity": {"r²SCAN+rVV10": [0.2, 0.14, 0.1], "PBEsol": [0.17, 0.11]}, "the_cell's_lowest_and_highest_optical_vibration_per_cm": {"PBEsol": [69, 770]}, "gap_eV": {"r²SCAN+rVV10": 3.33, "PBEsol": 2.6, "HSE06": 4.33, "dielectric-dependent hybrid": 4.85}, "dielectric-dependent_hybrid's_share_of_exact_exchange": 0.226, "space_group": {"r²SCAN+rVV10": "P2_1/m", "PBEsol": "P2_1/m", "LDA": "P2_1/m"}, "a_b_c_A": {"r²SCAN+rVV10": [4.053, 4.054, 4.054], "PBEsol": [4.055, 4.057, 4.055]}, "angles_deg": {"r²SCAN+rVV10": [90.0, 90.0, 90.1], "PBEsol": [90.0, 90.0, 90.3]}, "volume_per_formula_unit_A3": {"r²SCAN+rVV10": 66.63, "PBEsol": 66.71}, "mean_polar_shift_of_Zr_along_a_b_c_A": {"r²SCAN+rVV10": [0.0, 0.0, 0.0], "PBEsol": [0.0, 0.0, 0.0]}, "mean_angle_at_the_anions_that_join_octahedra_deg": {"r²SCAN+rVV10": 157.9, "PBEsol": 156.2}, "what_explains_them_in_r²SCAN+rVV10": {"by_element": {"Sr": {"mean_bond_A": 2.68, "shortest_bond_A": 2.497, "coordination": 8.3, "largest_shift_A": 0.18, "mean_PBEsol_born_charge_along_a_b_c_e": [2.54, 2.54, 2.48]}, "Sn": {"mean_bond_A": 2.06, "shortest_bond_A": 2.043, "coordination": 6.0, "largest_shift_A": 0.0, "mean_PBEsol_born_charge_along_a_b_c_e": [4.36, 4.37, 4.33]}, "Zr": {"mean_bond_A": 2.082, "shortest_bond_A": 2.071, "coordination": 6.0, "largest_shift_A": 0.0, "mean_PBEsol_born_charge_along_a_b_c_e": [5.57, 5.48, 6.01]}, "O": {"largest_shift_A": 0.42, "mean_PBEsol_born_charge_along_a_b_c_e": [-2.4, -2.4, -2.41]}}, "framework's_bonds": {"ideal": 48, "lost": 0, "new": 0}, "valence_edge": {"over_the_mean_potential_at_the_oxygen_cores_eV": 121.74, "elements'_shares": {"O": 0.95}}, "conduction_edge": {"over_the_mean_potential_at_the_oxygen_cores_eV": 125.07, "elements'_shares": {"O": 0.46, "Sn": 0.43, "Zr": 0.06, "Sr": 0.05}}}, "changes": {"from": "perovskite SrZrO₃, stress-free", "1000 over the mean static permittivity": {"r²SCAN+rVV10": 24.4, "PBEsol": 23.4, "methods_agree_on_the_sign": "yes"}, "the permittivity between fields of ±1 MV/cm along the most polarisable axis": {"r²SCAN+rVV10": -16.3, "PBEsol": -18.0, "methods_agree_on_the_sign": "yes"}, "the gap, in eV": {"r²SCAN+rVV10": -0.97, "PBEsol": -1.16, "HSE06": -1.02, "dielectric-dependent hybrid": -0.92, "methods_agree_on_the_sign": "yes"}}, "r²SCAN+rVV10_structure": {"cell_A": [[8.106, -0.007, 0.0], [-0.007, 8.109, 0.0], [0.0, 0.0, 8.109]], "fractional_positions": {"Sr": "0.9913 0.0175 0.0000; 0.0135 0.9860 0.5000; 0.9864 0.5073 0.0000; 0.0185 0.4880 0.5000; 0.4815 0.0120 0.0000; 0.5136 0.9927 0.5000; 0.4865 0.5140 0.0000; 0.5087 0.4825 0.5000", "Sn": "0.2500 0.2500 0.2500; 0.2500 0.2500 0.7500; 0.2500 0.7500 0.2500; 0.2500 0.7500 0.7500; 0.7500 0.2500 0.2500; 0.7500 0.2500 0.7500", "Zr": "0.7500 0.7500 0.2500; 0.7500 0.7500 0.7500", "O": "0.2878 0.2761 0.0000; 0.0009 0.2835 0.2166; 0.2159 0.0006 0.2164; 0.2122 0.2239 0.5000; 0.0009 0.2835 0.7834; 0.2159 0.0006 0.7836; 0.2180 0.7107 0.0000; 0.0027 0.7196 0.2888; 0.2841 0.4994 0.2836; 0.2820 0.7893 0.5000; 0.0027 0.7196 0.7112; 0.2841 0.4994 0.7164; 0.7255 0.2044 0.0000; 0.4991 0.2165 0.2834; 0.7802 0.0028 0.2880; 0.7745 0.2956 0.5000; 0.4991 0.2165 0.7166; 0.7802 0.0028 0.7120; 0.7941 0.7783 0.0000; 0.4973 0.7804 0.2112; 0.7198 0.4972 0.2120; 0.7059 0.7217 0.5000; 0.4973 0.7804 0.7888; 0.7198 0.4972 0.7880"}}, "run_times": ["a search with the learned potential PET-MAD, 3 runs (20 to 40 atoms): 63 to 135 s each on 16 vCPUs (AMD EPYC, Intel Xeon).", "PBEsol relaxation in VASP, 2 runs (40 atoms): 333 to 384 s each on 32 vCPUs (AMD EPYC).", "PBEsol forces on displaced atoms in VASP, 5 runs (40 atoms): 1,074 to 2,116 s each on 32 vCPUs (AMD EPYC, Intel Xeon).", "r²SCAN+rVV10 relaxation in VASP (40 atoms): 1,605 s on 32 vCPUs (AMD EPYC).", "PBEsol permittivity and Born charges by perturbation theory in VASP, 2 runs (40 atoms): 1,745 to 2,272 s each on 32 vCPUs (AMD EPYC).", "r²SCAN+rVV10 forces on displaced atoms in VASP, 4 runs (40 atoms): 885 to 1,648 s each on 32 vCPUs (AMD EPYC, Intel Xeon).", "r²SCAN+rVV10 relaxation under constant forces in VASP (40 atoms): 1,088 s on 32 vCPUs (Intel Xeon).", "r²SCAN+rVV10 levels on a fine mesh in VASP (40 atoms): 958 s on 32 vCPUs (AMD EPYC).", "PBEsol relaxation under constant forces in VASP (40 atoms): 378 s on 32 vCPUs (Intel Xeon).", "PBEsol levels on a fine mesh in VASP, 2 runs (40 atoms): 478 to 854 s each on 32 vCPUs (AMD EPYC, Intel Xeon).", "LDA relaxation in VASP (40 atoms): 569 s on 32 vCPUs (AMD EPYC).", "LDA forces on displaced atoms in VASP, 2 runs (40 atoms): 171 to 1,510 s each on 32 vCPUs (Intel Xeon).", "LDA permittivity and Born charges by perturbation theory in VASP (40 atoms): 2,312 s on 32 vCPUs (Intel Xeon).", "LDA relaxation under constant forces in VASP (40 atoms): 311 s on 32 vCPUs (AMD EPYC).", "LDA levels on a fine mesh in VASP (40 atoms): 795 s on 32 vCPUs (AMD EPYC).", "HSE06 single point in VASP, 3 runs (20 to 40 atoms): 479 to 1,085 s each on 32 vCPUs (AMD EPYC, Intel Xeon).", "dielectric-dependent hybrid single point in VASP (40 atoms): 1,175 s on 32 vCPUs (AMD EPYC).", "PBEsol relaxation in VASP, 4 runs (20 atoms): 110 to 254 s each on 16 vCPUs (AMD EPYC, Intel Xeon).", "PBEsol forces on displaced atoms in VASP, 4 runs (20 atoms): 511 to 1,072 s each on 16 vCPUs (AMD EPYC, Intel Xeon).", "r²SCAN+rVV10 relaxation in VASP, 2 runs (20 atoms): 648 to 877 s each on 16 vCPUs (AMD EPYC).", "PBEsol permittivity and Born charges by perturbation theory in VASP, 2 runs (20 atoms): 721 to 2,349 s each on 16 vCPUs (AMD EPYC).", "r²SCAN+rVV10 forces on displaced atoms in VASP, 5 runs (20 atoms): 715 to 982 s each on 16 vCPUs (AMD EPYC, Intel Xeon).", "LDA relaxation in VASP, 2 runs (20 atoms): 261 to 265 s each on 16 vCPUs (AMD EPYC).", "LDA forces on displaced atoms in VASP, 4 runs (20 atoms): 176 to 689 s each on 16 vCPUs (AMD EPYC).", "PBEsol levels on a fine mesh in VASP, 2 runs (20 atoms): 223 to 277 s each on 16 vCPUs (AMD EPYC)."]}